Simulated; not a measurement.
{"formula": "Li4Ga3Si3O12Br", "space_group": "P-43n", "property": "surface energy and band edges", "of": {"face": "(2 1 0)", "terminations": ["Br (out of Ga4Br), with Li (out of LiO) at 0.14 Å, LiO4 at 0.66 Å, Ga (out of GaSi) at 0.96 Å, LiO (out of LiO2) at 1.27 Å, 2 O at 1.49 Å, 2 O at 1.63 Å, Li at 1.78 Å, Si4Br at 1.91 Å, Li at 2.05 Å, 2 O at 2.19 Å, half a plane of O at 2.33 Å and LiO2 at 2.55 Å beneath it as cut", "half a plane of O, with O (out of LiO2) at 1.03 Å, Si (out of GaSi) at 1.37 Å, O at 1.95 Å, O (out of LiO) at 2.15 Å, 4 Ga (out of Ga4Br) at 2.33 Å and LiO at 2.49 Å beneath it as cut"]}, "method": {"name": "r²SCAN on a slab", "program": "dft"}, "notes": ["The cut isn't flat, but goes round some atoms.", "The cut breaks 4.9 Ga–O (1.83 Å), 4.9 Li–O (1.99 Å) and 2.4 Li–Br (2.64 Å) bonds per nm², for the two new faces together.", "The slab's two sides differ, so its energy and stress are their means, and any pair of numbers is in the order of the terminations.", "The slab is bare and stoichiometric. A learned potential (PET-OMat) chose its cut.", "The remaining notes are on the crystal's structure and ground state.", "The gap in r²SCAN is typically 20 to 30% too narrow, by our tests."], "caution": "Some of these results are doubtful; see the notes after them.", "values": {"mean_surface_energy_J_per_m2": null, "ionisation_energy_eV": null, "electron_affinity_eV": null}, "structure": {"cell": {"a": 8.551}, "sites": [["Li", "8e", 0.1785, 0.1785, 0.1785], ["Ga", "6c", 0.25, 0.5, 0], ["Si", "6d", 0.25, 0, 0.5], ["O", "24i", 0.0967, 0.3725, 0.6464], ["Br", "2a", 0, 0, 0]], "relaxed_in": "r²SCAN", "starting_structure": "a calculated one from the Materials Project", "slab": {"atoms": 230, "thickness_A": 19.1, "surface_cell": {"a": 8.55, "b": 19.12, "gamma": 90.0}}}, "ground_state": {"method": "r²SCAN", "program": "dft", "energy_above_hull_meV_per_atom": 0, "magnetic_order": "none"}, "notes_on_the_results": {"notes": ["As cut, the slab has an electric field inside, from a polar cut or from charge that passes between its sides, and it wasn't relaxed. Another termination of this face needn't have one. Such a field tilts a slab's levels, and makes its energy depend on its thickness. So its figures are unreliable, and none is given as a value."], "on_the_method": {"known_error": "None applies, since it gives no value."}}, "run_times": {"this_property": ["The learned potential PET-OMat, first guess at the structure, which DFT may not use (46 atoms): 10 s on 4 vCPUs (AMD EPYC).", "The learned potential PET-OMat, screening and relaxations of candidate slabs, 8 runs: from 7 s (at most 128 atoms) to 7.9 min (at most 200 atoms, 6 faces) on 16 vCPUs, summing to 28 min.", "r²SCAN single point, 22 runs: from 20 s (46 atoms, 72 k-points) to 22 min (230 atoms, 21 k-points, cell with vacuum) on 16 vCPUs, summing to 88 min.", "r²SCAN single point, 4 runs (46 atoms): from 36 s (24 k-points) to 84 s (28 k-points) on 4 vCPUs (Intel Xeon), summing to 4.0 min.", "r²SCAN relaxation in a fixed cell, 7 runs (cell with vacuum): from 39 s (92 atoms, 4 k-points, 7 steps) to 10 min (230 atoms, 4 k-points, 8 steps) on 16 vCPUs, summing to 25 min.", "r²SCAN single point with band energies, 3 runs (cell with vacuum): from 3.5 min (230 atoms, 4 k-points, bands at 12 k-points) to 4.4 min (138 atoms, 6 k-points, bands at 17 k-points) on 16 vCPUs, summing to 12 min.", "r²SCAN single point with band energies (46 atoms, 3×3×3 k-mesh, bands at 1 k-point): 25 s on 4 vCPUs (Intel Xeon).", "HSE06 single point with band energies (46 atoms, 3×3×3 k-mesh, bands at 1 k-point): 30 s on 32 vCPUs (Intel Xeon).", "HSE06 single point, 3 runs (cell with vacuum): from 2.6 min (92 atoms, 2 k-points) to 9.2 min (92 atoms, 6 k-points) on 16 vCPUs (Intel Xeon), summing to 15 min.", "Together these used 45 vCPU-hours.", "These runs were for 6 cuts of its faces together."]}}